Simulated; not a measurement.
{"material": "amorphous SiO₂/largely crystalline HfO₂ with an oxide layer of 75% Lu and 25% Ca", "family": "dipole layers between amorphous silica and largely crystalline hafnia", "design": {"dopant": "Ca", "codopant": "Lu", "share": 75}, "added_cations_1e14_per_cm2": {"Ca": 1.81, "Lu": 5.44}, "method": "Learned potentials made this structure. NEP89 quenched the two films, and PET-MAD relaxed them, and then, with every mass set to 25 u, melted the middle of the stack at 5000 K, held it at 3200 K for 4.5 ps, cooled it to 1400 K in 9 ps and then to 100 K, and relaxed it. r²SCAN at 500 eV (PAW, Γ point, dipole correction) then relaxed it for up to 12 steps, towards 0.12 eV/Å. Atoms tagged 0 stayed where the potentials put them, and those tagged 2 moved as one body. The undoped stacks' and crystalline oxides' values were calculated beforehand in the DFT code, with the same PAW files. A threshold shift is the vacuum step of a blank, which is the same stack with a layer of HfO₂, less this stack's.", "check_against_measurements": "This method missed its check: for six elements, differences between mean shifts were 0.32 V off, where 0.25 was allowed and predicting no change gives 0.44. That supports a large change's direction, and not its size. The other quantities are unchecked. No measured shift was compared for Ca. No measured shift was compared for Lu.", "limits": "There is no silicon channel, gate metal or fixed charge, and the layer was put at the interface by hand. The potentials have no explicit long-range electrostatics. PET-MAD's energies favour large dipoles more than r²SCAN's do, so it probably exaggerates differences between layers. The slab's free faces can set its gap. The melt's height is fixed by an assumed volume for each oxide, which the added thickness mostly repeats.", "note": "This is one small glass. Its step scatters from glass to glass by 0.6 to 1.2 V, depending on the layer, so only the mean of many is a prediction. A state's shares are as the DFT code divides it among the atoms, and another division would give other shares.", "zero_of_the_shifts": "The blank only adds HfO₂ to HfO₂, which should shift nothing, yet its vacuum step lies 0.26 ± 0.05 V from that of the stack with no layer, for an unknown cause. So the zero of these shifts is unsure by about that much, and those from the blank were mostly more negative than the measured ones.", "threshold_shift_of_all_cells_V": {"mean": -0.442, "standard_error": 0.078, "cells": 128, "mean_from_the_stack_with_no_layer": -0.178}, "r2SCAN": {"vacuum_step_hafnia_less_silica_eV": -2.28, "slab_gap_eV": 3.784, "highest_filled_state_shares": {"O": 0.86, "Si": 0.01, "Hf": 0.01, "Lu": 0.12, "Ca": 0.0}, "lowest_empty_state_shares": {"O": 0.39, "Si": 0.0, "Hf": 0.61, "Lu": 0.0, "Ca": 0.0}, "threshold_shift_V": 1.533, "largest_force_left_eV_per_angstrom": 1.066, "dopants": {"Ca": {"effective_coordination_number": 4.95, "oxygen_bond_angstrom": 2.393, "share_of_its_oxygens_on_Si": 0.55, "share_of_its_oxygens_on_Hf": 0.36}, "Lu": {"effective_coordination_number": 5.3, "oxygen_bond_angstrom": 2.217, "share_of_its_oxygens_on_Si": 0.58, "share_of_its_oxygens_on_Hf": 0.42}}, "Si_O_Si_bridges": 42, "oxygens_on_one_Si": 12, "O_O_bonds": 0}, "structure_from_the_learned_potentials": {"cell_angstrom": [10.5, 10.5, 29.0], "elements": "O Si Si O Si Si O O O O O O O O Si Si O Si O O Si O Si O O O O O O O O O Si Si Si Si O Si O O O O O O O O O Si Si Si O O Si O Si Si Si O O Si O Si O O O O O O O O Si O O O O Hf O Hf Hf O O Hf O O Hf O O O O O O O O O Hf O O O O Hf Hf O Hf Hf Hf O O Hf O Hf O O Hf Hf Hf O Hf O Hf Hf O Hf O O O O O O O O O O O O Hf O O Hf O O Hf Hf O O Lu Lu Ca O O O Lu O Lu O Ca O O O Lu O Lu O O", "tags": "0011110101001001111010101000011110000011100111111000010001011110000010012121122121112112222211121212122112222122222112121111111221211112222112121111111111111111111", "positions_angstrom": [[3.792, 8.636, 7.75], [7.759, 6.128, 6.017], [10.477, 1.507, 9.566], [2.376, 2.305, 14.019], [0.189, 8.773, 9.124], [2.167, 9.516, 11.208], [2.529, 9.743, 5.821], [4.11, 5.044, 9.962], [0.84, 8.974, 7.624], [9.705, 7.432, 9.088], [9.82, 1.981, 8.153], [0.315, 0.647, 6.133], [1.387, 8.501, 10.206], [5.934, 2.507, 5.727], [5.158, 8.145, 8.492], [2.091, 3.485, 15.058], [7.968, 3.902, 12.063], [3.011, 1.166, 9.25], [0.912, 3.219, 16.181], [5.305, 6.587, 8.109], [10.257, 10.262, 13.066], [7.894, 6.068, 7.628], [3.958, 5.133, 11.608], [7.062, 10.428, 5.681], [6.839, 2.955, 9.834], [6.581, 5.103, 5.569], [7.075, 1.338, 7.879], [5.059, 8.904, 5.444], [7.426, 7.683, 5.608], [5.052, 8.299, 10.091], [3.254, 8.669, 12.092], [1.446, 4.878, 14.4], [8.242, 3.466, 10.492], [0.003, 4.905, 6.156], [1.467, 10.311, 6.906], [2.9, 5.617, 5.95], [6.392, 8.9, 7.749], [5.436, 4.038, 6.034], [2.385, 5.44, 11.944], [4.771, 6.516, 12.086], [9.42, 2.31, 10.546], [0.161, 3.307, 6.003], [8.515, 2.015, 5.83], [4.528, 3.912, 12.456], [5.852, 8.781, 12.627], [1.12, 10.313, 12.144], [1.566, 1.956, 9.931], [8.78, 4.976, 13.02], [6.195, 1.525, 9.222], [7.073, 1.446, 6.261], [10.377, 5.223, 7.755], [4.625, 1.343, 8.458], [3.629, 8.592, 6.114], [6.449, 0.501, 10.434], [6.535, 8.962, 6.11], [9.963, 1.967, 6.533], [4.356, 5.309, 8.374], [10.283, 5.094, 12.396], [9.2, 5.596, 5.435], [1.17, 5.729, 12.965], [3.171, 0.037, 10.394], [4.748, 8.102, 11.675], [10.214, 10.333, 9.574], [1.372, 5.433, 5.482], [4.016, 4.548, 5.363], [2.956, 5.472, 7.576], [5.168, 4.098, 7.65], [2.117, 0.875, 7.98], [8.748, 4.864, 9.795], [3.246, 7.139, 5.543], [9.157, 5.873, 8.608], [3.6, 3.804, 15.66], [4.3, 7.432, 23.637], [10.244, 5.827, 17.858], [0.802, 10.246, 23.592], [6.206, 10.37, 19.532], [4.274, 9.454, 19.676], [0.802, 3.626, 22.102], [4.302, 8.878, 22.115], [7.672, 1.561, 16.44], [6.054, 5.041, 21.62], [2.728, 5.417, 19.532], [7.911, 6.302, 19.182], [2.706, 6.704, 17.834], [4.301, 3.625, 22.104], [4.696, 1.547, 16.049], [9.449, 3.397, 18.045], [6.054, 10.291, 21.63], [0.801, 4.992, 23.577], [7.8, 10.245, 23.591], [7.804, 4.992, 23.577], [2.552, 5.04, 21.621], [7.72, 3.865, 19.952], [8.368, 6.582, 16.07], [2.348, 10.379, 19.368], [7.799, 2.188, 23.633], [2.586, 4.032, 18.07], [7.799, 7.432, 23.635], [5.65, 1.538, 18.613], [6.051, 6.288, 23.207], [7.716, 7.592, 17.61], [4.3, 2.186, 23.635], [0.802, 8.879, 22.117], [0.997, 2.746, 18.221], [7.546, 2.559, 18.198], [2.552, 2.511, 21.82], [9.552, 7.765, 21.825], [7.802, 8.879, 22.116], [9.55, 10.292, 21.635], [5.99, 5.302, 19.396], [6.051, 7.765, 21.824], [2.551, 10.292, 21.632], [9.551, 6.286, 23.207], [9.55, 1.044, 23.216], [2.551, 6.287, 23.207], [0.805, 9.074, 19.975], [9.553, 5.012, 19.509], [0.802, 2.188, 23.632], [9.498, 10.07, 19.521], [6.051, 1.04, 23.214], [4.458, 8.585, 15.932], [0.835, 7.589, 18.104], [0.533, 7.356, 16.055], [2.81, 1.561, 18.374], [0.756, 3.755, 19.962], [6.043, 3.95, 17.792], [8.035, 0.978, 19.348], [9.551, 2.513, 21.821], [4.306, 10.244, 23.589], [6.294, 9.276, 17.833], [4.303, 4.991, 23.577], [4.409, 6.594, 19.702], [0.925, 6.388, 19.815], [2.322, 9.183, 17.807], [4.28, 7.99, 17.889], [9.552, 5.04, 21.619], [6.05, 2.512, 21.821], [7.8, 3.627, 22.102], [2.552, 7.766, 21.825], [4.382, 3.988, 19.932], [4.274, 2.823, 17.552], [2.551, 1.042, 23.215], [7.75, 9.047, 20.046], [0.802, 7.432, 23.636], [9.363, 8.014, 14.524], [4.458, 2.472, 14.03], [2.111, 8.566, 14.959], [6.407, 1.204, 13.789], [9.318, 1.093, 13.132], [7.478, 8.922, 15.226], [6.064, 10.372, 15.927], [5.857, 6.686, 17.644], [10.184, 5.264, 15.916], [9.11, 9.19, 12.568], [6.231, 7.216, 14.417], [0.22, 9.767, 14.536], [8.143, 6.41, 13.347], [0.451, 0.926, 18.987], [7.261, 10.357, 12.253], [8.882, 4.157, 14.463], [8.213, 2.149, 14.496], [9.48, 8.71, 18.02], [0.916, 7.225, 13.442]]}, "structure_after_r2SCAN": {"cell_angstrom": [10.5, 10.5, 29.0], "elements": "O Si Si O Si Si O O O O O O O O Si Si O Si O O Si O Si O O O O O O O O O Si Si Si Si O Si O O O O O O O O O Si Si Si O O Si O Si Si Si O O Si O Si O O O O O O O O Si O O O O Hf O Hf Hf O O Hf O O Hf O O O O O O O O O Hf O O O O Hf Hf O Hf Hf Hf O O Hf O Hf O O Hf Hf Hf O Hf O Hf Hf O Hf O O O O O O O O O O O O Hf O O Hf O O Hf Hf O O Lu Lu Ca O O O Lu O Lu O Ca O O O Lu O Lu O O", "tags": "0011110101001001111010101000011110000011100111111000010001011110000010012121122121112112222211121212122112222122222112121111111221211112222112121111111111111111111", "positions_angstrom": [[3.792, 8.636, 7.75], [7.759, 6.128, 6.017], [10.528, 1.505, 9.546], [2.334, 2.255, 13.623], [0.196, 8.77, 9.121], [2.232, 9.515, 11.126], [2.529, 9.743, 5.821], [4.158, 4.999, 9.934], [0.84, 8.974, 7.624], [9.704, 7.428, 9.102], [9.82, 1.981, 8.153], [0.315, 0.647, 6.133], [1.416, 8.491, 10.178], [5.934, 2.507, 5.727], [5.158, 8.145, 8.492], [2.106, 3.39, 14.714], [7.991, 3.831, 12.02], [3.044, 1.17, 9.219], [0.964, 3.068, 15.846], [5.305, 6.587, 8.109], [10.466, 10.342, 12.966], [7.894, 6.068, 7.628], [4.014, 5.09, 11.547], [7.062, 10.428, 5.681], [6.834, 2.889, 9.838], [6.581, 5.103, 5.569], [7.075, 1.338, 7.879], [5.059, 8.904, 5.444], [7.426, 7.683, 5.608], [5.014, 8.253, 10.074], [3.252, 8.637, 12.064], [1.427, 4.819, 14.191], [8.25, 3.408, 10.418], [0.003, 4.905, 6.156], [1.467, 10.311, 6.906], [2.9, 5.617, 5.95], [6.392, 8.9, 7.749], [5.436, 4.038, 6.034], [2.428, 5.333, 11.803], [4.759, 6.473, 12.076], [9.452, 2.297, 10.523], [0.161, 3.307, 6.003], [8.515, 2.015, 5.83], [4.637, 3.873, 12.346], [5.836, 8.729, 12.529], [1.313, 10.443, 12.051], [1.618, 1.957, 9.926], [8.825, 5.056, 12.769], [6.193, 1.458, 9.22], [7.073, 1.446, 6.261], [10.377, 5.223, 7.755], [4.625, 1.343, 8.458], [3.629, 8.592, 6.114], [6.426, 0.393, 10.38], [6.535, 8.962, 6.11], [9.963, 1.967, 6.533], [4.356, 5.309, 8.374], [10.323, 5.02, 12.137], [9.2, 5.596, 5.435], [1.186, 5.654, 12.753], [3.25, -0.012, 10.302], [4.726, 8.045, 11.636], [10.26, 10.342, 9.553], [1.372, 5.433, 5.482], [4.016, 4.548, 5.363], [2.956, 5.472, 7.576], [5.168, 4.098, 7.65], [2.117, 0.875, 7.98], [8.714, 4.842, 9.771], [3.246, 7.139, 5.543], [9.157, 5.873, 8.608], [3.628, 3.65, 15.314], [4.427, 7.248, 23.211], [9.777, 6.217, 17.607], [0.929, 10.062, 23.166], [6.391, 10.277, 19.077], [4.446, 9.353, 19.178], [0.929, 3.442, 21.676], [4.429, 8.694, 21.689], [7.812, 1.596, 15.967], [6.181, 4.857, 21.194], [2.857, 5.3, 19.13], [7.907, 6.172, 19.178], [2.864, 6.653, 17.5], [4.428, 3.441, 21.678], [4.765, 1.413, 15.685], [9.586, 3.58, 17.529], [6.18, 10.107, 21.204], [0.928, 4.808, 23.151], [7.926, 10.062, 23.165], [7.931, 4.809, 23.151], [2.679, 4.856, 21.195], [7.876, 3.662, 19.542], [8.332, 6.82, 15.665], [2.494, 10.257, 18.929], [7.926, 2.004, 23.207], [2.667, 3.951, 17.669], [7.926, 7.249, 23.209], [5.835, 1.454, 18.17], [6.177, 6.104, 22.781], [8.005, 7.451, 17.517], [4.426, 2.002, 23.209], [0.929, 8.696, 21.691], [1.143, 2.63, 17.844], [7.67, 2.534, 17.78], [2.679, 2.327, 21.394], [9.679, 7.581, 21.399], [7.928, 8.695, 21.69], [9.677, 10.108, 21.209], [6.085, 5.194, 19.047], [6.177, 7.581, 21.398], [2.678, 10.108, 21.206], [9.678, 6.102, 22.781], [9.677, 0.86, 22.79], [2.678, 6.104, 22.781], [0.952, 8.921, 19.554], [9.636, 4.96, 19.137], [0.928, 2.004, 23.206], [9.66, 10.021, 19.103], [6.178, 0.856, 22.788], [4.662, 8.426, 15.59], [0.952, 7.554, 17.711], [0.69, 7.14, 15.774], [2.959, 1.483, 18.018], [0.803, 3.581, 19.564], [6.161, 3.886, 17.371], [8.2, 0.891, 18.864], [9.677, 2.329, 21.395], [4.432, 10.06, 23.163], [6.589, 9.22, 17.385], [4.429, 4.808, 23.151], [4.51, 6.446, 19.401], [0.987, 6.141, 19.269], [2.42, 9.119, 17.353], [4.473, 7.89, 17.495], [9.679, 4.856, 21.193], [6.176, 2.328, 21.395], [7.927, 3.443, 21.676], [2.679, 7.582, 21.399], [4.481, 3.812, 19.5], [4.389, 2.732, 17.161], [2.678, 0.859, 22.789], [7.921, 8.905, 19.593], [0.928, 7.248, 23.21], [9.502, 8.013, 14.156], [4.44, 2.265, 13.663], [2.28, 8.428, 14.63], [6.421, 1.192, 13.439], [9.57, 1.169, 13.137], [7.627, 9.185, 14.422], [6.326, 10.433, 15.519], [6.076, 6.632, 17.434], [10.181, 5.156, 15.781], [9.422, 9.279, 12.287], [6.389, 7.257, 14.23], [0.412, 9.684, 14.377], [8.222, 6.518, 12.921], [0.635, 0.817, 18.609], [7.413, 10.126, 12.19], [8.9, 4.366, 14.278], [8.129, 2.357, 13.98], [9.656, 8.802, 17.55], [0.936, 7.163, 13.173]]}, "run_times": ["melt and quench of 2 cells with the learned potential PET-MAD, 64 runs (163 atoms): 2,431 to 6,362 s each on 4 vCPUs (AMD EPYC, Intel Xeon).", "r²SCAN relaxation, 128 runs (163 atoms): 152 to 1,458 s each on 16 vCPUs (AMD EPYC, Intel Xeon).", "HSE06 single point, 4 runs (163 atoms): 861 to 1,273 s each on 16 vCPUs (AMD EPYC, Intel Xeon)."]}